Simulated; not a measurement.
{"material": "amorphous Ta₀.₇Y₀.₃O₂.₂ on SiGe", "family": "amorphous insulators on silicon, germanium and other cubic channels", "design": {"channel": "SiGe", "host": "Ta", "guest": "Y", "share": 0.3, "nitrogen": 0}, "what": "one periodic stack of amorphous Ta₀.₇Y₀.₃O₂.₂ and SiGe(001), with two interfaces", "formula": "Ta25Y11Ge44O95Si44", "method": "A stack is periodic, with two abrupt interfaces on SiGe(001), and has no native oxide, interlayer, hydrogen or fixed charge. The insulator has just enough extra anions to take the electrons of the faces' cut bonds. The channel is an unstrained, ordered cell of eight atoms, and not a random alloy. The insulator was melted and quenched between the faces by the learned potential PET-MAD, with every mass set to 25 u, under restraints that keep the channel whole, its back bonds free of anions, the anions apart and the film unpolarised. Then r²SCAN relaxed it for up to about eight steps at one k-point, with the channel's inner planes held, and lined up the two sides by the potentials at their atoms. The insulator's edges are medians over 6 cells of the glass alone, which PET-MAD quenched and r²SCAN relaxed. They are from PBE0 with 1/ε∞ of exact exchange, in one snapshot of PET-MAD's zero-point and 300 K vibrations. The channel's edges are HSE06's at r²SCAN's lattice, with the valence edge raised as spin–orbit coupling raises r²SCAN's. The code is our DFT code, but for the channel's lattice and spin–orbit shift and the glass's ε∞, which are VASP's.", "check_against_measurements": {"summary": "This method failed its check, against internal photoemission from one group on 12 channels and photoemission from seven groups on silicon. Between channels, a change in the insulator's conduction edge over the channel's valence edge was 0.68 eV off (root mean square), where 0.5 was allowed and predicting no change gives 0.70. A change of insulator was 0.69 eV off for electrons, against 0.64, and 0.87 for holes, against 0.92. Without silica, both were about twice as far off as predicting no change. Against internal photoemission, the conduction edges of insulators other than silica lay 0.5 eV too low on silicon, on average, and 0.5 eV too high on germanium. Barriers for holes were 0.7 eV too high on average, and Al₂O₃'s and HfO₂'s on silicon 0.9 to 2.3 eV too high. Nine of the alloy channels weren't compared, SiGe among them. The channel's gap, which the barrier for electrons subtracts, is unchecked, as are the density, the permittivity and the bonds.", "properties": {}}, "caveats": ["The potential feels no long-range field, and it sets where the ions near the interface end up, and so the interface's dipole. Melting eight pairs again in r²SCAN moved their mean barriers by up to 0.7 eV, and the standard errors leave that out.", "A stack has a gap if r²SCAN gives it over 0.3 eV at its one k-point. The others are averaged in, and the mean is unsound if they are the majority.", "By our own rule, a cell is partly crystallised if its cations' strongest Bragg peak is over half a perfect crystal's. Glassy ones have 0.15 to 0.4 of it, and some lie between.", "The hybrid's gaps of these glasses can miss those of real films by about 2 eV either way. Silica's is 9.9 eV against a measured 8.9 (Afanas'ev and Stesmans, 2000)."], "this_stack": {"electron_barrier_ev": 1.477, "hole_barrier_ev": 3.496, "r2scan_gap_at_one_k_point_ev": 1.146}, "mean_of_all_stacks": {"electron_barrier_ev": 1.37, "hole_barrier_ev": 3.604, "percent_with_a_gap": 100.0}, "partly_crystallised": false, "strongest_bragg_peak_of_the_cations": 0.237, "mean_atom_of_the_channel_faces": {"bonds_to_insulator_anions": 2.0, "bonds_to_insulator_cations": 0.0, "bonds_along_the_face": 0.0, "share_with_under_four_bonds": 0.0}, "largest_force_left_ev_angstrom": 0.091, "quench_ps": 13.8, "structure_from_learned_potential": {"lattice_angstrom": [[11.106, 0.0, 0.0], [0.0, 11.106, 0.0], [0.0, 0.0, 33.191]], "sites_fractional": [["Si", 0.0254, 0.0081, 0.4156], ["Ge", 0.225, 0.2276, 0.426], ["Si", 0.0187, 0.5206, 0.4199], ["Ge", 0.2265, 0.7361, 0.4172], ["Si", 0.5273, 0.0212, 0.4205], ["Ge", 0.7417, 0.2249, 0.4143], ["Si", 0.5353, 0.5222, 0.4165], ["Ge", 0.7317, 0.7453, 0.4146], ["Si", 0.119, 0.3715, 0.3806], ["Ge", 0.3803, 0.1291, 0.3815], ["Si", 0.1249, 0.8747, 0.3729], ["Ge", 0.3795, 0.6222, 0.3788], ["Si", 0.6272, 0.375, 0.3759], ["Ge", 0.8865, 0.1163, 0.3743], ["Si", 0.6158, 0.883, 0.3745], ["Ge", 0.8824, 0.6272, 0.3771], ["Si", 0.0036, 0.2517, 0.3352], ["Ge", 0.2544, 0.0051, 0.3357], ["Si", 0.0023, 0.7504, 0.3337], ["Ge", 0.2466, 0.4971, 0.3372], ["Si", 0.5009, 0.2505, 0.336], ["Ge", 0.7487, 0.9997, 0.3337], ["Si", 0.4991, 0.749, 0.3351], ["Ge", 0.7513, 0.5018, 0.335], ["Si", 0.1223, 0.125, 0.2928], ["Ge", 0.3778, 0.375, 0.2928], ["Si", 0.1223, 0.625, 0.2928], ["Ge", 0.3778, 0.875, 0.2928], ["Si", 0.6223, 0.125, 0.2928], ["Ge", 0.8778, 0.375, 0.2928], ["Si", 0.6223, 0.625, 0.2928], ["Ge", 0.8778, 0.875, 0.2928], ["Si", 0.0027, 0.0, 0.251], ["Ge", 0.2472, 0.25, 0.251], ["Si", 0.0027, 0.5, 0.251], ["Ge", 0.2472, 0.75, 0.251], ["Si", 0.5027, 0.0, 0.251], ["Ge", 0.7472, 0.25, 0.251], ["Si", 0.5027, 0.5, 0.251], ["Ge", 0.7472, 0.75, 0.251], ["Si", 0.1223, 0.375, 0.2091], ["Ge", 0.3778, 0.125, 0.2091], ["Si", 0.1223, 0.875, 0.2091], ["Ge", 0.3778, 0.625, 0.2091], ["Si", 0.6223, 0.375, 0.2091], ["Ge", 0.8778, 0.125, 0.2091], ["Si", 0.6223, 0.875, 0.2091], ["Ge", 0.8778, 0.625, 0.2091], ["Si", 0.0027, 0.25, 0.1673], ["Ge", 0.2472, 0.0, 0.1673], ["Si", 0.0027, 0.75, 0.1673], ["Ge", 0.2472, 0.5, 0.1673], ["Si", 0.5027, 0.25, 0.1673], ["Ge", 0.7472, 0.0, 0.1673], ["Si", 0.5027, 0.75, 0.1673], ["Ge", 0.7472, 0.5, 0.1673], ["Si", 0.1223, 0.125, 0.1255], ["Ge", 0.3778, 0.375, 0.1255], ["Si", 0.1223, 0.625, 0.1255], ["Ge", 0.3778, 0.875, 0.1255], ["Si", 0.6223, 0.125, 0.1255], ["Ge", 0.8778, 0.375, 0.1255], ["Si", 0.6223, 0.625, 0.1255], ["Ge", 0.8778, 0.875, 0.1255], ["Si", 0.0045, 0.0034, 0.0813], ["Ge", 0.2372, 0.2541, 0.0843], ["Si", 0.0, 0.5057, 0.0824], ["Ge", 0.2433, 0.7516, 0.0812], ["Si", 0.4994, 0.0072, 0.0856], ["Ge", 0.7435, 0.2525, 0.0828], ["Si", 0.5028, 0.5057, 0.0832], ["Ge", 0.7464, 0.7477, 0.0832], ["Si", 0.1166, 0.3792, 0.0409], ["Ge", 0.3716, 0.1312, 0.0459], ["Si", 0.1241, 0.8817, 0.0363], ["Ge", 0.3786, 0.6273, 0.0406], ["Si", 0.6227, 0.3841, 0.0406], ["Ge", 0.8789, 0.1347, 0.0414], ["Si", 0.6202, 0.883, 0.0463], ["Ge", 0.8765, 0.6289, 0.0383], ["Si", 0.9721, 0.2812, 0.9989], ["Ge", 0.2793, 0.9968, 0.9958], ["Si", 0.978, 0.7748, 0.9974], ["Ge", 0.2703, 0.4773, 0.9993], ["Si", 0.4776, 0.2702, 0.0068], ["Ge", 0.7671, 0.9821, 0.0033], ["Si", 0.4815, 0.7847, 0.0054], ["Ge", 0.7608, 0.4909, 0.9918], ["O", 0.1025, 0.3267, 0.7739], ["Y", 0.3946, 0.8423, 0.5029], ["Ta", 0.9334, 0.6668, 0.7972], ["O", 0.998, 0.7567, 0.5082], ["Ta", 0.8756, 0.8725, 0.4978], ["Ta", 0.6044, 0.702, 0.916], ["O", 0.4533, 0.6591, 0.5153], ["O", 0.9148, 0.097, 0.7164], ["O", 0.9706, 0.8486, 0.801], ["Ta", 0.6265, 0.1394, 0.9272], ["O", 0.2554, 0.7947, 0.4637], ["O", 0.571, 0.7721, 0.6781], ["O", 0.9951, 0.9087, 0.8881], ["O", 0.6318, 0.1183, 0.4328], ["O", 0.5255, 0.9606, 0.6222], ["O", 0.8104, 0.063, 0.7958], ["O", 0.8435, 0.291, 0.7795], ["O", 0.5694, 0.4657, 0.7947], ["O", 0.571, 0.7366, 0.9703], ["Ta", 0.4156, 0.8604, 0.8411], ["Ta", 0.7598, 0.2079, 0.83], ["O", 0.4555, 0.6878, 0.8233], ["Y", 0.5252, 0.1008, 0.7592], ["Ta", 0.6625, 0.8794, 0.5883], ["O", 0.2607, 0.289, 0.9105], ["O", 0.6562, 0.3295, 0.5162], ["O", 0.1479, 0.1151, 0.8734], ["O", 0.5547, 0.7053, 0.7572], ["O", 0.7736, 0.9088, 0.629], ["O", 0.6291, 0.6283, 0.4291], ["O", 0.4932, 0.3832, 0.8713], ["O", 0.0631, 0.9052, 0.7243], ["O", 0.6709, 0.1266, 0.5503], ["O", 0.2733, 0.0629, 0.9476], ["Ta", 0.3091, 0.1334, 0.8954], ["O", 0.2926, 0.9308, 0.5535], ["Y", 0.2159, 0.1777, 0.7452], ["O", 0.1697, 0.2205, 0.6827], ["O", 0.959, 0.9277, 0.4491], ["O", 0.6605, 0.606, 0.8629], ["Ta", 0.4067, 0.012, 0.5814], ["O", 0.1189, 0.6207, 0.4348], ["O", 0.3865, 0.3662, 0.9858], ["O", 0.8241, 0.8784, 0.7293], ["Ta", 0.2617, 0.635, 0.8104], ["O", 0.2348, 0.6664, 0.7499], ["O", 0.0938, 0.4114, 0.8587], ["Ta", 0.7971, 0.1952, 0.5144], ["O", 0.0372, 0.0438, 0.6333], ["O", 0.7125, 0.0192, 0.9544], ["O", 0.0762, 0.0605, 0.7844], ["O", 0.3099, 0.9609, 0.8701], ["O", 0.9354, 0.2399, 0.8461], ["O", 0.3097, 0.044, 0.6315], ["O", 0.7583, 0.7852, 0.913], ["Y", 0.0587, 0.263, 0.9012], ["Y", 0.7961, 0.4561, 0.5732], ["O", 0.486, 0.1007, 0.9013], ["Ta", 0.4403, 0.3339, 0.8133], ["O", 0.5986, 0.2264, 0.8096], ["O", 0.8157, 0.2536, 0.4607], ["O", 0.9297, 0.679, 0.8602], ["O", 0.1186, 0.1062, 0.4337], ["Ta", 0.5336, 0.5191, 0.5135], ["Ta", 0.1682, 0.1444, 0.6337], ["O", 0.5283, 0.9301, 0.549], ["O", 0.5163, 0.8152, 0.8879], ["O", 0.4469, 0.4017, 0.545], ["Ta", 0.0008, 0.3724, 0.8141], ["O", 0.7747, 0.8575, 0.545], ["O", 0.4146, 0.1743, 0.5629], ["O", 0.6165, 0.7235, 0.5983], ["O", 0.7207, 0.5408, 0.9405], ["Ta", 0.9334, 0.9815, 0.7657], ["O", 0.1859, 0.5142, 0.5205], ["Ta", 0.637, 0.4398, 0.8946], ["O", 0.7956, 0.5571, 0.6303], ["Ta", 0.9239, 0.7717, 0.9052], ["Ta", 0.6058, 0.6207, 0.8061], ["O", 0.9574, 0.5436, 0.5507], ["Ta", 0.5705, 0.2643, 0.5598], ["Y", 0.3137, 0.4863, 0.8971], ["O", 0.1743, 0.2476, 0.5895], ["O", 0.0966, 0.6136, 0.8101], ["O", 0.2536, 0.2715, 0.4754], ["O", 0.3839, 0.8759, 0.986], ["O", 0.3929, 0.2671, 0.764], ["O", 0.8761, 0.3801, 0.981], ["O", 0.0306, 0.2117, 0.9622], ["O", 0.7614, 0.7994, 0.4646], ["O", 0.9828, 0.6584, 0.7427], ["O", 0.9653, 0.4917, 0.4654], ["Ta", 0.1413, 0.7582, 0.7128], ["O", 0.8872, 0.2888, 0.5464], ["O", 0.0089, 0.717, 0.9528], ["Y", 0.9091, 0.5636, 0.687], ["O", 0.2244, 0.5242, 0.9524], ["O", 0.8741, 0.3706, 0.6952], ["O", 0.6487, 0.3344, 0.6003], ["O", 0.0281, 0.7223, 0.6695], ["O", 0.7376, 0.3688, 0.856], ["O", 0.893, 0.5017, 0.8027], ["Y", 0.9306, 0.9207, 0.6689], ["Y", 0.424, 0.9245, 0.6818], ["O", 0.4756, 0.9537, 0.4584], ["O", 0.3599, 0.2105, 0.8412], ["O", 0.7287, 0.1281, 0.8785], ["O", 0.5857, 0.9426, 0.7258], ["O", 0.8761, 0.0447, 0.5102], ["O", 0.6808, 0.5597, 0.5337], ["O", 0.7579, 0.7003, 0.7878], ["O", 0.5013, 0.5625, 0.9159], ["O", 0.7438, 0.6515, 0.7001], ["O", 0.2664, 0.8117, 0.6819], ["O", 0.4995, 0.4639, 0.4597], ["O", 0.3285, 0.4705, 0.8153], ["Ta", 0.0422, 0.5859, 0.5074], ["O", 0.5026, 0.959, 0.8098], ["Y", 0.1256, 0.9468, 0.8399], ["Y", 0.2563, 0.3324, 0.5354], ["Ta", 0.6439, 0.6324, 0.6485], ["O", 0.269, 0.8213, 0.8104], ["O", 0.541, 0.175, 0.977], ["O", 0.6636, 0.3081, 0.9298], ["O", 0.6664, 0.2029, 0.7218], ["Ta", 0.8239, 0.2419, 0.726], ["O", 0.5369, 0.52, 0.6506], ["Ta", 0.6659, 0.7936, 0.7274], ["O", 0.8773, 0.876, 0.9854], ["O", 0.3595, 0.0528, 0.7266], ["O", 0.2606, 0.6506, 0.8666]]}, "structure_after_r2scan": {"lattice_angstrom": [[11.106, 0.0, 0.0], [0.0, 11.106, 0.0], [0.0, 0.0, 33.191]], "sites_fractional": [["Si", 0.0247, 0.0056, 0.4145], ["Ge", 0.2237, 0.2238, 0.4251], ["Si", 0.0178, 0.5166, 0.4182], ["Ge", 0.2261, 0.7325, 0.4171], ["Si", 0.5274, 0.015, 0.4197], ["Ge", 0.7374, 0.2208, 0.4138], ["Si", 0.5325, 0.5173, 0.4148], ["Ge", 0.7283, 0.7376, 0.4142], ["Si", 0.1189, 0.3672, 0.3803], ["Ge", 0.3799, 0.1262, 0.3819], ["Si", 0.1257, 0.8712, 0.3731], ["Ge", 0.3782, 0.6207, 0.3785], ["Si", 0.6265, 0.3709, 0.3755], ["Ge", 0.8833, 0.1149, 0.3743], ["Si", 0.6171, 0.8779, 0.3745], ["Ge", 0.8806, 0.6252, 0.377], ["Si", 0.0015, 0.2496, 0.3347], ["Ge", 0.2537, 0.0032, 0.3354], ["Si", 0.0011, 0.7494, 0.3335], ["Ge", 0.2452, 0.4952, 0.3366], ["Si", 0.4987, 0.2483, 0.3356], ["Ge", 0.7473, 0.997, 0.3333], ["Si", 0.498, 0.7476, 0.3346], ["Ge", 0.7498, 0.4995, 0.3345], ["Si", 0.1223, 0.125, 0.2928], ["Ge", 0.3778, 0.375, 0.2928], ["Si", 0.1223, 0.625, 0.2928], ["Ge", 0.3778, 0.875, 0.2928], ["Si", 0.6223, 0.125, 0.2928], ["Ge", 0.8778, 0.375, 0.2928], ["Si", 0.6223, 0.625, 0.2928], ["Ge", 0.8778, 0.875, 0.2928], ["Si", 0.0027, 0.0, 0.251], ["Ge", 0.2472, 0.25, 0.251], ["Si", 0.0027, 0.5, 0.251], ["Ge", 0.2472, 0.75, 0.251], ["Si", 0.5027, 0.0, 0.251], ["Ge", 0.7472, 0.25, 0.251], ["Si", 0.5027, 0.5, 0.251], ["Ge", 0.7472, 0.75, 0.251], ["Si", 0.1223, 0.375, 0.2091], ["Ge", 0.3778, 0.125, 0.2091], ["Si", 0.1223, 0.875, 0.2091], ["Ge", 0.3778, 0.625, 0.2091], ["Si", 0.6223, 0.375, 0.2091], ["Ge", 0.8778, 0.125, 0.2091], ["Si", 0.6223, 0.875, 0.2091], ["Ge", 0.8778, 0.625, 0.2091], ["Si", 0.0027, 0.25, 0.1673], ["Ge", 0.2472, 0.0, 0.1673], ["Si", 0.0027, 0.75, 0.1673], ["Ge", 0.2472, 0.5, 0.1673], ["Si", 0.5027, 0.25, 0.1673], ["Ge", 0.7472, 0.0, 0.1673], ["Si", 0.5027, 0.75, 0.1673], ["Ge", 0.7472, 0.5, 0.1673], ["Si", 0.1223, 0.125, 0.1255], ["Ge", 0.3778, 0.375, 0.1255], ["Si", 0.1223, 0.625, 0.1255], ["Ge", 0.3778, 0.875, 0.1255], ["Si", 0.6223, 0.125, 0.1255], ["Ge", 0.8778, 0.375, 0.1255], ["Si", 0.6223, 0.625, 0.1255], ["Ge", 0.8778, 0.875, 0.1255], ["Si", 0.0045, 0.002, 0.0819], ["Ge", 0.2398, 0.2516, 0.0845], ["Si", 0.0013, 0.5036, 0.0827], ["Ge", 0.2455, 0.7496, 0.0816], ["Si", 0.5001, 0.006, 0.0858], ["Ge", 0.7446, 0.2511, 0.0834], ["Si", 0.5039, 0.5032, 0.0833], ["Ge", 0.7477, 0.7467, 0.0839], ["Si", 0.1186, 0.3762, 0.0413], ["Ge", 0.3738, 0.1288, 0.0451], ["Si", 0.1239, 0.8782, 0.0372], ["Ge", 0.3798, 0.6239, 0.0404], ["Si", 0.6225, 0.3792, 0.0407], ["Ge", 0.8783, 0.1317, 0.0417], ["Si", 0.6209, 0.8804, 0.0467], ["Ge", 0.8762, 0.6266, 0.0388], ["Si", 0.974, 0.2781, 0.0004], ["Ge", 0.2792, 0.9884, 0.9979], ["Si", 0.9773, 0.7728, 0.9989], ["Ge", 0.2707, 0.4738, 0.9999], ["Si", 0.4793, 0.2674, 0.0056], ["Ge", 0.7667, 0.9788, 0.0045], ["Si", 0.4842, 0.7805, 0.0065], ["Ge", 0.762, 0.4857, 0.994], ["O", 0.1172, 0.3105, 0.7765], ["Y", 0.3983, 0.8307, 0.5016], ["Ta", 0.9424, 0.6468, 0.7983], ["O", 0.0007, 0.7513, 0.5069], ["Ta", 0.8783, 0.8659, 0.496], ["Ta", 0.6076, 0.6935, 0.9166], ["O", 0.455, 0.6475, 0.5151], ["O", 0.9183, 0.0828, 0.7178], ["O", 0.98, 0.8297, 0.8004], ["Ta", 0.631, 0.1317, 0.9262], ["O", 0.2532, 0.7844, 0.4649], ["O", 0.5641, 0.7575, 0.6762], ["O", 0.9975, 0.8968, 0.8887], ["O", 0.6317, 0.1114, 0.4337], ["O", 0.5292, 0.9481, 0.6214], ["O", 0.8272, 0.0517, 0.7995], ["O", 0.828, 0.277, 0.7757], ["O", 0.5754, 0.4566, 0.7936], ["O", 0.5712, 0.7362, 0.9697], ["Ta", 0.4217, 0.8496, 0.8391], ["Ta", 0.772, 0.2129, 0.83], ["O", 0.4573, 0.6732, 0.8224], ["Y", 0.5306, 0.0927, 0.757], ["Ta", 0.668, 0.8688, 0.5876], ["O", 0.267, 0.2697, 0.9141], ["O", 0.6444, 0.3089, 0.5113], ["O", 0.1523, 0.0992, 0.8743], ["O", 0.5756, 0.7132, 0.7608], ["O", 0.7729, 0.8899, 0.6313], ["O", 0.6265, 0.6209, 0.4303], ["O", 0.4943, 0.3704, 0.8729], ["O", 0.0669, 0.8927, 0.7236], ["O", 0.6737, 0.1197, 0.5523], ["O", 0.2743, 0.045, 0.948], ["Ta", 0.314, 0.1171, 0.8971], ["O", 0.2985, 0.917, 0.5529], ["Y", 0.2203, 0.1634, 0.7455], ["O", 0.1753, 0.2046, 0.6826], ["O", 0.9608, 0.9225, 0.4482], ["O", 0.6612, 0.5936, 0.8641], ["Ta", 0.4123, 0.9997, 0.5802], ["O", 0.1177, 0.6161, 0.4343], ["O", 0.3877, 0.3645, 0.9857], ["O", 0.8253, 0.8663, 0.7302], ["Ta", 0.2713, 0.6172, 0.81], ["O", 0.2334, 0.6583, 0.7518], ["O", 0.1253, 0.3997, 0.8662], ["Ta", 0.793, 0.1883, 0.5126], ["O", 0.0401, 0.0317, 0.6332], ["O", 0.7135, 0.0139, 0.955], ["O", 0.0845, 0.0433, 0.7852], ["O", 0.3173, 0.9473, 0.8693], ["O", 0.9444, 0.2567, 0.8449], ["O", 0.3125, 0.0317, 0.6303], ["O", 0.7657, 0.7681, 0.9115], ["Y", 0.063, 0.2461, 0.9022], ["Y", 0.8013, 0.452, 0.5708], ["O", 0.4911, 0.0881, 0.9001], ["Ta", 0.4491, 0.3153, 0.8143], ["O", 0.6038, 0.2161, 0.8097], ["O", 0.816, 0.2487, 0.4596], ["O", 0.9556, 0.6625, 0.8606], ["O", 0.1169, 0.1032, 0.4333], ["Ta", 0.532, 0.5062, 0.5106], ["Ta", 0.1715, 0.1321, 0.6331], ["O", 0.5345, 0.9183, 0.5481], ["O", 0.5234, 0.8039, 0.8855], ["O", 0.4452, 0.3936, 0.5439], ["Ta", 0.039, 0.386, 0.8176], ["O", 0.783, 0.8505, 0.5459], ["O", 0.4171, 0.1625, 0.5627], ["O", 0.6208, 0.7115, 0.5958], ["O", 0.72, 0.5339, 0.9423], ["Ta", 0.939, 0.9695, 0.7674], ["O", 0.1888, 0.5062, 0.5182], ["Ta", 0.6357, 0.4312, 0.8966], ["O", 0.7976, 0.5491, 0.6291], ["Ta", 0.9322, 0.7571, 0.9053], ["Ta", 0.6134, 0.608, 0.8076], ["O", 0.9618, 0.5381, 0.5476], ["Ta", 0.5699, 0.2561, 0.5588], ["Y", 0.3093, 0.4688, 0.898], ["O", 0.1766, 0.2377, 0.59], ["O", 0.106, 0.5593, 0.8073], ["O", 0.2537, 0.2632, 0.4753], ["O", 0.384, 0.8691, 0.9877], ["O", 0.3976, 0.2522, 0.7648], ["O", 0.878, 0.3776, 0.983], ["O", 0.0302, 0.2075, 0.9633], ["O", 0.7613, 0.7929, 0.4643], ["O", 0.9874, 0.6425, 0.7429], ["O", 0.9652, 0.4859, 0.4638], ["Ta", 0.1412, 0.745, 0.7127], ["O", 0.8831, 0.2825, 0.5445], ["O", 0.0108, 0.7125, 0.9548], ["Y", 0.9087, 0.5525, 0.6859], ["O", 0.225, 0.5177, 0.9525], ["O", 0.8771, 0.3594, 0.6933], ["O", 0.6515, 0.3344, 0.597], ["O", 0.0285, 0.7108, 0.6694], ["O", 0.736, 0.3642, 0.8563], ["O", 0.9005, 0.4807, 0.8049], ["Y", 0.934, 0.9098, 0.6689], ["Y", 0.4217, 0.9152, 0.68], ["O", 0.475, 0.9457, 0.4575], ["O", 0.3611, 0.2004, 0.8424], ["O", 0.7373, 0.127, 0.878], ["O", 0.5877, 0.9394, 0.7202], ["O", 0.8709, 0.0374, 0.5084], ["O", 0.6825, 0.5413, 0.5294], ["O", 0.7735, 0.6726, 0.794], ["O", 0.503, 0.5546, 0.9166], ["O", 0.7432, 0.6438, 0.6981], ["O", 0.2684, 0.7957, 0.6822], ["O", 0.4918, 0.4549, 0.4572], ["O", 0.3404, 0.4579, 0.8146], ["Ta", 0.0474, 0.5811, 0.5041], ["O", 0.5032, 0.9496, 0.8067], ["Y", 0.1309, 0.9308, 0.8408], ["Y", 0.2544, 0.3253, 0.5344], ["Ta", 0.6437, 0.6217, 0.6464], ["O", 0.2727, 0.8053, 0.811], ["O", 0.5383, 0.1736, 0.9742], ["O", 0.6723, 0.3001, 0.9304], ["O", 0.6665, 0.1879, 0.7167], ["Ta", 0.8231, 0.2288, 0.723], ["O", 0.5384, 0.508, 0.6488], ["Ta", 0.6669, 0.7909, 0.7229], ["O", 0.876, 0.8723, 0.9866], ["O", 0.3627, 0.0403, 0.7261], ["O", 0.2539, 0.6346, 0.865]]}, "definitions": "The barrier for holes is the channel's valence edge less the insulator's, and that for electrons is the insulator's conduction edge less the channel's. By our own rule, the glass's valence edge passes over one filled level for every 20 anions, which in oxides usually puts it 0.2 to 0.7 eV under the highest, and with nitrogen can put it further. Its conduction edge passes over up to as many empty levels that are spread over fewer than ten atoms.", "run_times": ["r²SCAN and HSE06 on the channel's crystal in our DFT code (8 atoms): 40 s on 16 vCPUs (AMD EPYC).", "melt, quench and vibrations of the glass with PET-MAD, 6 runs (96 atoms): 1,650 to 1,811 s each on 4 vCPUs (AMD EPYC).", "r²SCAN relaxation of the glass in our DFT code, 6 runs (96 atoms): 253 to 549 s each on 16 vCPUs (AMD EPYC, Intel Xeon).", "levels of the glass in our DFT code, once with HSE06 and twice with dielectric-dependent PBE0, 6 runs (96 atoms): 205 to 773 s each on 16 vCPUs (AMD EPYC, Intel Xeon).", "melt and quench of the insulator on the channel with PET-MAD, 10 runs (219 atoms): 651 to 1,032 s each on 16 vCPUs (AMD EPYC, Intel Xeon).", "r²SCAN relaxation of the stack in our DFT code, 10 runs (219 atoms): 188 to 1,100 s each on 16 vCPUs (AMD EPYC, Intel Xeon)."]}